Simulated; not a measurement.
{"formula": "Cs3NaTi2Cl9", "space_group": "C2/m", "property": "magnetic ground state among collinear orders", "method": {"name": "r²SCAN+U+rVV10 (U = 1.4 eV on Ti)", "program": "dft", "known_error": "On oxides and halides with a U in our tests, it told rightly whether a magnet has a net moment or is an antiferromagnet in 158 of 184, missed measured ordered moments by 0.3 μB on average, and gave an order to 10 of 11 that really have none. Its competing phases and elements may have used any of our builds. Put on one zero, their energies agreed within 0.13 meV per atom in nine of ten, but about one magnetic run in fifty ended in another state."}, "notes": ["The moments are spins alone, and a site's is that within a sphere whose radius is about 0.4 of its atom's shortest bond.", "With a U, an order of the d orbitals can distort a crystal far more than it really does."], "caution": "Some of these results are doubtful; see the notes after them.", "structure": {"cell": {"a": 12.587, "b": 7.258, "c": 8.916, "beta": 90.52}, "sites": [["Cs", "2a", 0, 0, 0], ["Cs", "4i", 0.3343, 0, 0.6575], ["Na", "2c", 0, 0, 0.5], ["Ti", "4i", 0.3317, 0, 0.164], ["Cl", "2b", 0, 0.5, 0], ["Cl", "4e", 0.25, 0.25, 0], ["Cl", "4i", 0.1722, 0, 0.3191], ["Cl", "8j", 0.0873, 0.2603, 0.6808]], "relaxed_in": "r²SCAN+U+rVV10 (U = 1.4 eV on Ti)", "starting_structure": "a calculated one from the Alexandria database"}, "values": {"magnetic_order": "antiferromagnetic", "kind_of_order_is_decided_in_this_method": false, "net_moment_μB_per_formula_unit": 0.0, "site_moments_μB": {"Ti": [1.2, -1.2]}, "list_of_orders": [{"order": "the ground state's order (spins opposed in none of the Ti–Ti pairs at 5.08 Å, all at 5.17 Å and 2/3 at 7.31 Å)", "energy_meV_per_magnetic_atom": -1.1}, {"order": "parallel spins", "energy_meV_per_magnetic_atom": 0}, {"order": "spins opposed in none of the Ti–Ti pairs at 5.08 Å, none at 5.17 Å and all at 7.31 Å", "energy_meV_per_magnetic_atom": 2.3}, {"order": "spins opposed in none of the Ti–Ti pairs at 5.08 Å, all at 5.17 Å and 1/3 at 7.31 Å", "energy_meV_per_magnetic_atom": 2.3}, {"order": "spins opposed in all of the Ti–Ti pairs at 5.08 Å, all at 5.17 Å and none at 7.31 Å", "energy_meV_per_magnetic_atom": 46}]}, "ground_state": {"method": "r²SCAN+U+rVV10", "program": "dft", "energy_above_hull_meV_per_atom": 19}, "notes_on_the_results": {"notes": ["By their coarse meshes of k-points, the list's energies can be several meV off.", "The crystal's relaxation began in space group P-3m1 with 15 atoms in the primitive cell, and didn't keep that symmetry.", "The magnetic order is undecided, since the lowest states are too close to rank with confidence. One of them has a net moment of 3.0 μB per formula unit, and the values are for another. Spins are parallel out to 5.08 Å, and opposed in all of the Ti–Ti pairs at 5.17 Å and in 2/3 at 7.26 Å. The pairs that Cl bridges at over 140° are Ti–Cl–Ti at 5.08 Å (180°), all parallel; and Ti–Cl–Ti at 5.17 Å (180°), all opposed.", "This is the lowest state found from 13 collinear starts. The list's distances and energies, per Ti, are from rougher runs with fewer k-points, on the structure relaxed from parallel spins. With the full k-points, and relaxed only where that promised a gain, this state lies 1.3 meV per Ti below parallel spins. Relaxing this order promised next to no gain, so its structure is the one to which the parallel start relaxed. The list leaves out further states, from +9.1 up.", "The electrons with a U may settle in several states, and this is the lowest that a search found in this cell. The orbitals with a U have less symmetry than the starting structure, and the atoms were free to follow. A run that starts from free atoms' orbitals, with high parallel spins, ends instead in another metallic state. That lies 46 meV per atom above the lowest state that a search of the orbitals finds, with both on a starting guess that a learned potential had relaxed and DFT hadn't.", "The ground state's Fermi level lies about 0.4 eV above a gap of about 0.4 eV, with 2 electrons between them for every 30 atoms, and about 0.2 eV below a gap of about 0.9 eV, with 2 holes between them for every 30 atoms.", "The crystal comes out as a metal with its U, which suits insulators: a U favours moments, and an order of charges or orbitals that would open a gap can be missed."]}}